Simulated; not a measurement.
{"formula": "LiAgGaF5", "space_group": "C2/c", "property": "elastic stiffness", "method": {"name": "r²SCAN, from the stresses under small strains with the atoms relaxed, at 0 K", "program": "dft", "known_error": "In our tests of r²SCAN on semiconductors and insulators without moments, the bulk modulus was typically 6% from the measured one (167 crystals), and the shear modulus 4%, mostly too high (57)."}, "notes": ["The remaining notes are on the crystal's structure and ground state.", "r²SCAN puts Cu's and Ag's filled d levels too high, so such a compound's gap is typically 1 to 2 eV too narrow, and can close."], "caution": "Some of these results are doubtful; see the notes after them.", "values": {"bulk_modulus_GPa": null, "shear_modulus_GPa": null, "young_modulus_GPa": null, "poisson_ratio": null, "elastically_stable": null, "elastic_constants_GPa": null, "density_g_per_cm3": 4.61}, "structure": {"cell": {"a": 6.574, "b": 9.115, "c": 7.3, "beta": 112.83}, "sites": [["Li", "4e", 0, 0.3121, 0.25], ["Ag", "4e", 0, 0.6597, 0.25], ["Ga", "4a", 0, 0, 0], ["F", "4e", 0, 0.9337, 0.25], ["F", "8f", 0.1, 0.1886, 0.1013], ["F", "8f", 0.207, 0.4386, 0.4228]], "relaxed_in": "r²SCAN", "starting_structure": "a calculated one from the Alexandria database"}, "ground_state": {"method": "r²SCAN", "program": "dft", "energy_above_hull_meV_per_atom": 7, "magnetic_order": "none"}, "notes_on_the_results": {"notes": ["A strain of about 1% moves atoms by up to 0.18 Å, too far for the stresses to be taken as linear in it, so there are no reliable elastic constants. The crystal is very soft along that motion, or unstable. Atoms of the site Ag move furthest, one of them roughly along c, under the strain ε₅ = +1.5%, ε₆ = −1.5% (x along a and y in the plane of a and b).", "A linear fit to the stresses all the same gives, in GPa, C₁₁ = 68.5, C₁₂ = 42.0, C₁₃ = 42.3, C₂₂ = 93.3, C₂₃ = 45.1, C₃₃ = 100, C₄₄ = 5.3, C₅₅ = 34.6, C₆₆ = −11.8, C₁₅ = 28.8, C₂₅ = 11.2, C₃₅ = 0.1, C₄₆ = 21.1 (atoms relaxed under strains of about 1%, x along a and y in the plane of a and b). By those the crystal would be mechanically unstable, but such a fit can't show that it is. These numbers may be far off, and don't count as results."]}, "run_times": {"this_property": ["r²SCAN relaxation in a fixed cell for the elastic constants, 8 runs (16 atoms, 100 k-points): from 23 s (4 steps) to 91 s (9 steps) on 4 vCPUs, summing to 6.2 min."]}}